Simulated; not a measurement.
{"material": "amorphous SiO₂/largely crystalline HfO₂ with an oxide layer of 75% Lu and 25% Rb", "family": "dipole layers between amorphous silica and largely crystalline hafnia", "design": {"dopant": "Rb", "codopant": "Lu", "share": 75}, "added_cations_1e14_per_cm2": {"Lu": 5.44, "Rb": 1.81}, "method": "Learned potentials made this structure. NEP89 quenched the two films, and PET-MAD relaxed them, and then, with every mass set to 25 u, melted the middle of the stack at 5000 K, held it at 3200 K for 4.5 ps, cooled it to 1400 K in 9 ps and then to 100 K, and relaxed it. r²SCAN at 500 eV (PAW, Γ point, dipole correction) then relaxed it for up to 12 steps, towards 0.12 eV/Å. Atoms tagged 0 stayed where the potentials put them, and those tagged 2 moved as one body. The undoped stacks' and crystalline oxides' values were calculated beforehand in the DFT code, with the same PAW files. A threshold shift is the vacuum step of a blank, which is the same stack with a layer of HfO₂, less this stack's.", "check_against_measurements": "This method missed its check: for six elements, differences between mean shifts were 0.32 V off, where 0.25 was allowed and predicting no change gives 0.44. That supports a large change's direction, and not its size. The other quantities are unchecked. No measured shift was compared for Lu. No measured shift was compared for Rb.", "limits": "There is no silicon channel, gate metal or fixed charge, and the layer was put at the interface by hand. The potentials have no explicit long-range electrostatics. PET-MAD's energies favour large dipoles more than r²SCAN's do, so it probably exaggerates differences between layers. The slab's free faces can set its gap. The melt's height is fixed by an assumed volume for each oxide, which the added thickness mostly repeats.", "note": "This is one small glass. Its step scatters from glass to glass by 0.6 to 1.2 V, depending on the layer, so only the mean of many is a prediction. A state's shares are as the DFT code divides it among the atoms, and another division would give other shares.", "zero_of_the_shifts": "The blank only adds HfO₂ to HfO₂, which should shift nothing, yet its vacuum step lies 0.26 ± 0.05 V from that of the stack with no layer, for an unknown cause. So the zero of these shifts is unsure by about that much, and those from the blank were mostly more negative than the measured ones.", "threshold_shift_of_all_cells_V": {"mean": -0.663, "standard_error": 0.092, "cells": 127, "mean_from_the_stack_with_no_layer": -0.401}, "r2SCAN": {"vacuum_step_hafnia_less_silica_eV": -0.996, "slab_gap_eV": 4.014, "highest_filled_state_shares": {"Si": 0.01, "O": 0.92, "Hf": 0.02, "Lu": 0.06, "Rb": 0.0}, "lowest_empty_state_shares": {"Si": 0.0, "O": 0.39, "Hf": 0.61, "Lu": 0.0, "Rb": 0.0}, "threshold_shift_V": 0.035, "largest_force_left_eV_per_angstrom": 0.112, "dopants": {"Lu": {"effective_coordination_number": 5.0, "oxygen_bond_angstrom": 2.191, "share_of_its_oxygens_on_Si": 0.52, "share_of_its_oxygens_on_Hf": 0.48}, "Rb": {"effective_coordination_number": 5.05, "oxygen_bond_angstrom": 2.861, "share_of_its_oxygens_on_Si": 0.45, "share_of_its_oxygens_on_Hf": 0.73}}, "Si_O_Si_bridges": 41, "oxygens_on_one_Si": 14, "O_O_bonds": 0}, "structure_from_the_learned_potentials": {"cell_angstrom": [10.5, 10.5, 29.0], "elements": "Si O Si O O Si Si O Si O O O O Si O Si O O O O Si O Si O O Si Si Si O O O O Si O O Si O O O Si O O O Si O Si O O O O O O O Si Si O O O O O O O Si Si Si O Si O O Si O O Hf Hf Hf Hf Hf O O O Hf Hf O Hf Hf O O O O O O Hf O O O O O O Hf Hf O Hf O O O O O O Hf O O O Hf O Hf O Hf Hf O O O O O Hf O Hf O O O O O Hf Hf O Hf Hf O O O O O O O O O O Lu O O Lu O O Rb Lu Lu Lu O O O Rb O Lu", "tags": "111100101001000000000101111000010101001010100010101100110001111111110011222122222111221121121212111112121112121222121121221212121221122121112122111111111111111111", "positions_angstrom": [[7.198, 4.764, 9.049], [4.179, 4.507, 11.726], [1.085, 1.652, 11.144], [10.381, 0.885, 11.924], [0.617, 8.298, 5.681], [5.634, 7.336, 8.361], [5.571, 3.733, 11.485], [6.863, 6.361, 8.811], [8.273, 7.13, 13.206], [8.092, 10.269, 7.757], [0.619, 5.64, 5.816], [4.973, 8.047, 9.64], [3.835, 1.949, 5.19], [0.667, 4.243, 6.647], [4.625, 6.351, 7.535], [8.202, 0.136, 6.162], [4.425, 3.103, 7.432], [7.179, 9.641, 5.351], [0.771, 4.534, 8.245], [8.822, 2.155, 8.391], [4.677, 1.736, 8.27], [6.027, 4.028, 9.935], [8.435, 2.931, 7.024], [2.505, 9.114, 9.711], [5.314, 2.112, 11.71], [2.274, 6.715, 11.719], [4.085, 1.246, 11.14], [1.352, 7.004, 6.277], [7.817, 1.752, 6.04], [5.42, 7.312, 5.189], [9.778, 3.491, 6.324], [10.376, 9.089, 10.059], [3.579, 0.453, 5.833], [2.49, 5.837, 13.016], [2.006, 3.444, 6.214], [3.879, 8.805, 10.522], [9.753, 10.49, 5.682], [1.272, 7.04, 7.91], [3.561, 7.742, 11.731], [5.799, 8.831, 5.755], [4.446, 10.168, 11.172], [2.869, 7.014, 5.728], [2.598, 1.469, 11.866], [7.788, 0.97, 8.805], [6.238, 1.427, 8.594], [0.658, 9.84, 6.178], [8.518, 4.566, 9.887], [2.009, 0.063, 5.624], [10.258, 6.407, 9.976], [0.725, 9.852, 7.787], [8.137, 0.732, 10.369], [6.663, 7.291, 13.3], [3.978, 0.544, 7.411], [3.627, 3.347, 6.036], [10.149, 7.762, 10.922], [1.184, 0.905, 9.722], [5.976, 8.555, 7.348], [4.214, 4.76, 5.437], [7.401, 4.099, 7.547], [7.946, 0.355, 12.963], [8.774, 7.69, 11.71], [3.843, 1.784, 9.641], [4.538, 10.042, 16.42], [1.045, 5.933, 9.061], [8.728, 1.151, 11.853], [6.47, 4.363, 12.684], [1.102, 9.85, 9.321], [3.215, 9.109, 16.742], [4.566, 9.791, 5.273], [4.319, 6.324, 5.933], [0.933, 3.252, 11.147], [2.188, 5.973, 10.231], [6.658, 4.31, 22.279], [9.245, 2.556, 23.378], [3.995, 9.559, 23.37], [0.742, 3.054, 15.87], [9.247, 9.556, 23.375], [8.098, 0.81, 23.803], [5.249, 6.057, 21.795], [2.527, 6.058, 21.99], [1.411, 4.31, 22.282], [5.771, 6.044, 19.495], [3.27, 9.832, 19.311], [10.227, 2.708, 19.635], [9.244, 6.055, 23.377], [5.289, 4.312, 23.754], [8.636, 2.223, 18.51], [1.204, 4.253, 20.185], [0.039, 7.811, 23.744], [6.498, 7.851, 20.181], [9.284, 3.784, 16.092], [1.412, 7.81, 22.274], [1.069, 1.196, 15.989], [8.097, 4.31, 23.806], [6.711, 3.525, 15.685], [0.038, 4.305, 23.751], [4.32, 7.464, 18.974], [8.513, 10.074, 18.992], [4.596, 3.337, 15.7], [10.229, 9.42, 19.651], [2.646, 3.798, 16.507], [6.66, 7.804, 22.275], [0.671, 0.867, 19.962], [2.524, 2.561, 21.994], [3.307, 2.341, 19.074], [6.075, 0.792, 19.994], [4.046, 1.083, 16.599], [0.0, 2.552, 21.796], [2.471, 4.19, 18.484], [7.779, 6.055, 21.984], [5.259, 9.604, 15.072], [5.246, 2.567, 21.794], [6.662, 0.809, 22.276], [2.524, 9.56, 21.982], [7.33, 0.706, 17.947], [5.288, 0.811, 23.743], [5.169, 2.71, 19.659], [5.151, 9.36, 19.658], [8.098, 7.802, 23.803], [9.36, 4.615, 18.988], [7.774, 2.561, 21.989], [2.848, 7.813, 23.801], [1.33, 7.863, 20.184], [3.995, 2.561, 23.38], [9.367, 7.581, 19.428], [1.409, 0.809, 22.276], [1.596, 6.129, 18.241], [2.848, 0.808, 23.801], [3.853, 2.653, 14.119], [10.497, 9.56, 21.79], [5.289, 7.81, 23.747], [0.056, 6.098, 19.666], [7.805, 3.906, 17.52], [2.848, 4.312, 23.811], [3.996, 6.06, 23.38], [2.481, 8.116, 18.405], [5.247, 9.555, 21.787], [5.667, 9.821, 17.713], [6.18, 2.58, 17.937], [6.519, 4.228, 20.213], [0.004, 6.054, 21.797], [6.868, 5.639, 17.905], [0.038, 0.804, 23.75], [7.771, 9.556, 21.994], [0.643, 3.52, 13.964], [4.293, 4.674, 19.08], [2.15, 0.8, 17.87], [7.827, 0.204, 16.159], [8.865, 5.583, 13.245], [2.492, 3.661, 12.926], [0.866, 9.374, 18.014], [8.634, 2.747, 12.235], [8.227, 7.82, 17.059], [4.952, 5.986, 13.247], [9.669, 4.445, 11.5], [7.249, 9.658, 14.443], [8.827, 8.124, 14.346], [0.917, 7.604, 11.936], [0.896, 2.822, 18.055], [1.02, 9.424, 14.505], [4.611, 5.168, 15.047], [8.103, 3.745, 14.148]]}, "structure_after_r2SCAN": {"cell_angstrom": [10.5, 10.5, 29.0], "elements": "Si O Si O O Si Si O Si O O O O Si O Si O O O O Si O Si O O Si Si Si O O O O Si O O Si O O O Si O O O Si O Si O O O O O O O Si Si O O O O O O O Si Si Si O Si O O Si O O Hf Hf Hf Hf Hf O O O Hf Hf O Hf Hf O O O O O O Hf O O O O O O Hf Hf O Hf O O O O O O Hf O O O Hf O Hf O Hf Hf O O O O O Hf O Hf O O O O O Hf Hf O Hf Hf O O O O O O O O O O Lu O O Lu O O Rb Lu Lu Lu O O O Rb O Lu", "tags": "111100101001000000000101111000010101001010100010101100110001111111110011222122222111221121121212111112121112121222121121221212121221122121112122111111111111111111", "positions_angstrom": [[7.169, 4.754, 9.061], [3.987, 4.433, 11.669], [1.004, 1.626, 11.128], [10.302, 0.874, 11.933], [0.617, 8.298, 5.681], [5.634, 7.336, 8.361], [5.414, 3.729, 11.42], [6.863, 6.361, 8.811], [8.051, 7.081, 13.124], [8.092, 10.269, 7.757], [0.619, 5.64, 5.816], [4.915, 8.04, 9.624], [3.835, 1.949, 5.19], [0.667, 4.243, 6.647], [4.625, 6.351, 7.535], [8.202, 0.136, 6.162], [4.425, 3.103, 7.432], [7.179, 9.641, 5.351], [0.771, 4.534, 8.245], [8.822, 2.155, 8.391], [4.677, 1.736, 8.27], [5.932, 4.053, 9.899], [8.435, 2.931, 7.024], [2.431, 9.106, 9.734], [5.24, 2.103, 11.684], [2.147, 6.714, 11.703], [4.01, 1.222, 11.128], [1.352, 7.004, 6.277], [7.817, 1.752, 6.04], [5.42, 7.312, 5.189], [9.778, 3.491, 6.324], [10.283, 9.078, 10.043], [3.579, 0.453, 5.833], [2.347, 5.821, 12.993], [2.006, 3.444, 6.214], [3.814, 8.782, 10.518], [9.753, 10.49, 5.682], [1.272, 7.04, 7.91], [3.452, 7.718, 11.716], [5.799, 8.831, 5.755], [4.39, 10.143, 11.175], [2.869, 7.014, 5.728], [2.516, 1.434, 11.828], [7.788, 0.97, 8.805], [6.238, 1.427, 8.594], [0.658, 9.84, 6.178], [8.45, 4.538, 9.952], [2.009, 0.063, 5.624], [10.158, 6.412, 9.894], [0.725, 9.852, 7.787], [8.109, 0.677, 10.356], [6.432, 7.257, 13.149], [3.978, 0.544, 7.411], [3.627, 3.347, 6.036], [10.018, 7.731, 10.866], [1.081, 0.893, 9.707], [5.976, 8.555, 7.348], [4.214, 4.76, 5.437], [7.401, 4.099, 7.547], [7.855, 0.318, 12.951], [8.64, 7.637, 11.655], [3.807, 1.756, 9.621], [4.07, 9.742, 16.227], [0.98, 5.936, 9.046], [8.648, 1.113, 11.846], [6.257, 4.387, 12.639], [1.03, 9.834, 9.329], [2.771, 8.754, 16.502], [4.566, 9.791, 5.273], [4.319, 6.324, 5.933], [0.868, 3.224, 11.121], [2.088, 5.966, 10.236], [6.07, 4.069, 22.077], [8.657, 2.316, 23.176], [3.407, 9.318, 23.168], [0.341, 2.93, 15.689], [8.659, 9.316, 23.173], [7.51, 0.569, 23.601], [4.66, 5.817, 21.592], [1.939, 5.818, 21.788], [0.823, 4.069, 22.079], [5.23, 5.805, 19.306], [2.728, 9.578, 19.074], [9.714, 2.464, 19.438], [8.656, 5.815, 23.175], [4.701, 4.072, 23.552], [8.076, 2.005, 18.374], [0.657, 4.017, 19.993], [-0.55, 7.571, 23.542], [5.948, 7.608, 19.982], [8.898, 3.634, 15.973], [0.823, 7.569, 22.072], [0.643, 1.072, 15.732], [7.509, 4.069, 23.603], [6.362, 3.361, 15.526], [-0.55, 4.064, 23.549], [3.767, 7.21, 18.795], [7.999, 9.859, 18.801], [4.281, 3.175, 15.681], [9.719, 9.189, 19.42], [2.232, 3.601, 16.358], [6.072, 7.564, 22.073], [0.147, 0.631, 19.774], [1.936, 2.321, 21.792], [2.767, 2.107, 18.899], [5.525, 0.558, 19.782], [3.546, 0.763, 16.457], [-0.588, 2.311, 21.593], [1.946, 3.967, 18.321], [7.191, 5.815, 21.782], [4.843, 9.362, 14.883], [4.657, 2.327, 21.592], [6.073, 0.569, 22.074], [1.936, 9.32, 21.78], [6.785, 0.486, 17.79], [4.699, 0.57, 23.54], [4.626, 2.473, 19.458], [4.591, 9.106, 19.462], [7.51, 7.562, 23.601], [8.843, 4.376, 18.81], [7.186, 2.32, 21.787], [2.26, 7.572, 23.599], [0.782, 7.629, 19.972], [3.407, 2.32, 23.178], [8.849, 7.355, 19.145], [0.821, 0.568, 22.074], [1.06, 5.883, 18.042], [2.26, 0.567, 23.599], [3.638, 2.477, 14.07], [9.909, 9.32, 21.588], [4.7, 7.569, 23.544], [-0.483, 5.881, 19.46], [7.348, 3.695, 17.374], [2.259, 4.072, 23.609], [3.408, 5.819, 23.178], [1.955, 7.864, 18.164], [4.659, 9.314, 21.585], [5.182, 9.525, 17.534], [5.609, 2.382, 17.694], [5.974, 3.982, 20.017], [-0.584, 5.814, 21.595], [6.339, 5.392, 17.732], [-0.55, 0.564, 23.547], [7.183, 9.316, 21.791], [0.363, 3.564, 13.808], [3.764, 4.429, 18.896], [1.654, 0.586, 17.651], [7.308, 0.056, 16.006], [8.63, 5.548, 13.235], [2.339, 3.624, 12.93], [0.37, 9.168, 17.782], [8.494, 2.709, 12.171], [7.524, 7.641, 16.878], [4.716, 5.933, 13.244], [9.628, 4.412, 11.587], [6.866, 9.55, 14.237], [8.514, 8.087, 14.291], [0.77, 7.566, 11.908], [0.388, 2.595, 17.85], [0.58, 9.253, 14.407], [4.267, 5.004, 14.993], [7.794, 3.652, 14.04]]}, "run_times": ["melt and quench of 2 cells with the learned potential PET-MAD, 64 runs (162 atoms): 2,003 to 5,338 s each on 4 vCPUs (AMD EPYC, Intel Xeon).", "r²SCAN relaxation, 128 runs (162 atoms): 145 to 901 s each on 16 vCPUs (AMD EPYC, Intel Xeon).", "HSE06 single point, 4 runs (162 atoms): 586 to 920 s each on 16 vCPUs (AMD EPYC, Intel Xeon)."]}